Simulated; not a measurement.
{"formula": "Pb2Fe(CN)6", "space_group": "P-3", "property": "infrared spectrum", "method": {"name": "r²SCAN+rVV10, from the harmonic vibrations at Γ and the Born charges, with the response to a field in r²SCAN", "program": "dft", "known_error": "In our tests of r²SCAN on 200 measured infrared and Raman lines of 41 crystals, half of the frequencies were within 1.6% and nine in ten within 7%, soft ones worst, but no intensity was compared with a measurement."}, "notes": ["By symmetry, the optical modes are 7Ag + 7Eg, seen in Raman spectra alone; and 7Au + 7Eu, seen in infrared spectra alone.", "Only a few kinds of bond are examined in naming a mode's motion, so it may also stretch others.", "The lines are at their harmonic, transverse frequencies. Stability away from Γ wasn't calculated. Intensities are areas, averaged over directions and for a mole of the formula as it's written. A relative one has the largest as 100, and is null where symmetry forbids the line. Brackets give the direction of the field that is absorbed. Only the main shares of the kinetic energy are given.", "The values leave out spin–orbit coupling.", "The remaining notes are on the crystal's structure and ground state.", "The gap in r²SCAN+rVV10 is typically 20 to 30% too narrow, by our tests.", "With spin–orbit coupling a gap in r²SCAN+rVV10 is usually too narrow, so it needn't be nearer the real one than the gap without."], "values": {"infrared_active_lines": 14, "strongest_line_cm-1": 2072, "its_intensity_km_per_mol": 6034, "total_intensity_km_per_mol": 11000, "highest_polar_longitudinal_frequency_cm-1": 2112, "lines": [{"frequency_cm-1": 67, "symmetry": "Ag", "relative_intensity": null, "raman_active": true, "kinetic_energy": "Pb 89%"}, {"frequency_cm-1": 73, "symmetry": "Eg", "relative_intensity": null, "raman_active": true, "kinetic_energy": "Pb 97%"}, {"frequency_cm-1": 94, "symmetry": "Eu (⊥ c)", "relative_intensity": 11, "raman_active": false, "kinetic_energy": "N 32%, Pb 31%, C 19%"}, {"frequency_cm-1": 104, "symmetry": "Au (∥ c)", "relative_intensity": 2, "raman_active": false, "kinetic_energy": "Fe 35%, Pb 22%, C 22%"}, {"frequency_cm-1": 114, "symmetry": "Eg", "relative_intensity": null, "raman_active": true, "kinetic_energy": "N 74%, C 26%", "motion": "shifts CN groups"}, {"frequency_cm-1": 154, "symmetry": "Ag", "relative_intensity": null, "raman_active": true, "kinetic_energy": "N 65%, C 26%", "motion": "shifts CN groups"}, {"frequency_cm-1": 160, "symmetry": "Eu (⊥ c)", "relative_intensity": 0, "raman_active": false, "kinetic_energy": "N 76%", "motion": "shifts CN groups"}, {"frequency_cm-1": 183, "symmetry": "Au (∥ c)", "relative_intensity": 2, "raman_active": false, "kinetic_energy": "N 83%", "motion": "shifts CN groups"}, {"frequency_cm-1": 206, "symmetry": "Eu (⊥ c)", "relative_intensity": 7, "raman_active": false, "kinetic_energy": "N 77%", "motion": "shifts CN groups"}, {"frequency_cm-1": 216, "symmetry": "Ag", "relative_intensity": null, "raman_active": true, "kinetic_energy": "N 86%", "motion": "shifts CN groups"}, {"frequency_cm-1": 231, "symmetry": "Eg", "relative_intensity": null, "raman_active": true, "kinetic_energy": "N 82%, C 16%", "motion": "shifts CN groups"}, {"frequency_cm-1": 270, "symmetry": "Au (∥ c)", "relative_intensity": 0, "raman_active": false, "kinetic_energy": "N 72%, C 18%", "motion": "shifts CN groups"}, {"frequency_cm-1": 362, "symmetry": "Eg", "relative_intensity": null, "raman_active": true, "kinetic_energy": "C 69%, N 31%", "motion": "turns CN groups"}, {"frequency_cm-1": 378, "symmetry": "Ag", "relative_intensity": null, "raman_active": true, "kinetic_energy": "C 71%, N 29%", "motion": "turns CN groups"}, {"frequency_cm-1": 472, "symmetry": "Au (∥ c)", "relative_intensity": 2, "raman_active": false, "kinetic_energy": "C 53%, N 40%", "motion": "shifts CN groups"}, {"frequency_cm-1": 475, "symmetry": "Ag", "relative_intensity": null, "raman_active": true, "kinetic_energy": "N 57%, C 43%", "motion": "shifts CN groups"}, {"frequency_cm-1": 478, "symmetry": "Eu (⊥ c)", "relative_intensity": 2, "raman_active": false, "kinetic_energy": "C 53%, N 34%", "motion": "shifts CN groups"}, {"frequency_cm-1": 479, "symmetry": "Eg", "relative_intensity": null, "raman_active": true, "kinetic_energy": "N 56%, C 43%", "motion": "shifts CN groups"}, {"frequency_cm-1": 499, "symmetry": "Eu (⊥ c)", "relative_intensity": 0, "raman_active": false, "kinetic_energy": "C 86%", "motion": "turns CN groups"}, {"frequency_cm-1": 518, "symmetry": "Au (∥ c)", "relative_intensity": 0, "raman_active": false, "kinetic_energy": "C 80%, N 19%", "motion": "turns CN groups"}, {"frequency_cm-1": 535, "symmetry": "Ag", "relative_intensity": null, "raman_active": true, "kinetic_energy": "C 90%", "motion": "turns CN groups"}, {"frequency_cm-1": 544, "symmetry": "Eg", "relative_intensity": null, "raman_active": true, "kinetic_energy": "C 89%", "motion": "turns CN groups"}, {"frequency_cm-1": 623, "symmetry": "Au (∥ c)", "relative_intensity": 4, "raman_active": false, "kinetic_energy": "C 52%, Fe 41%"}, {"frequency_cm-1": 634, "symmetry": "Eu (⊥ c)", "relative_intensity": 7, "raman_active": false, "kinetic_energy": "C 54%, Fe 37%"}, {"frequency_cm-1": 2072, "symmetry": "Eu (⊥ c)", "relative_intensity": 100, "raman_active": false, "kinetic_energy": "C 55%, N 45%", "motion": "stretches C–N"}, {"frequency_cm-1": 2073, "symmetry": "Au (∥ c)", "relative_intensity": 46, "raman_active": false, "kinetic_energy": "C 55%, N 45%", "motion": "stretches C–N"}, {"frequency_cm-1": 2088, "symmetry": "Eg", "relative_intensity": null, "raman_active": true, "kinetic_energy": "C 56%, N 44%", "motion": "stretches C–N"}, {"frequency_cm-1": 2166, "symmetry": "Ag", "relative_intensity": null, "raman_active": true, "kinetic_energy": "C 56%, N 44%", "motion": "stretches C–N"}]}, "structure": {"cell": {"a": 7.121, "c": 5.27}, "sites": [["Pb", "2d", "1/3", "2/3", 0.3899], ["Fe", "1a", 0, 0, 0], ["C", "6g", 0.06, 0.2423, 0.8037], ["N", "6g", 0.0912, 0.3983, 0.6937]], "relaxed_in": "r²SCAN+rVV10", "starting_structure": "a calculated one from the Materials Project"}, "ground_state": {"method": "r²SCAN+rVV10", "program": "dft", "energy_above_hull_meV_per_atom": 207, "magnetic_order": "none"}, "notes_on_the_results": {"notes": ["The Born charges, as means over directions and each element's atoms, are 3.49 for Pb, −3.12 for Fe, 1.18 for C and −1.82 for N. A line's dipole needn't follow from the mean Born charges, since their principal values run from 0.22 to 2.85 for C and from −3.49 to −0.61 for N."]}, "run_times": {"this_property": ["r²SCAN+rVV10 finite-difference Γ-point phonons with their ground state (15 atoms, 48 k-points): 52 s on 16 vCPUs (Intel Xeon).", "r²SCAN DFPT permittivity and Born charges with their ground state (15 atoms, 48 k-points, further k-points of its own for the field's response): 6 s on 16 vCPUs (AMD EPYC).", "Together these used 15 vCPU-minutes."]}}